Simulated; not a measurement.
{"formula": "LiCe4S5", "space_group": "I4/m", "property": "band gap", "method": {"name": "HSE06, without phonons or spin–orbit coupling", "program": "dft", "known_error": "In our tests HSE06 left no gap in two magnets that are measured to have one of about 1 eV or more."}, "notes": ["The calculation keeps the crystal's symmetry, so it could miss a gap that needs orbitals or charges to order, or atoms to pair.", "The remaining notes are on the crystal's structure and ground state.", "r²SCAN leaves the 4f electron of trivalent Ce at the Fermi level, which can make an insulator a metal. A partly filled 4f shell has several states in r²SCAN, and a calculation can end in one that is up to 0.1 eV per atom above the lowest.", "r²SCAN can give a metal moments that are too large, or that the real one lacks, and can choose the wrong order."], "caution": "The crystal's structure or ground state is in some doubt; see the notes after the results.", "values": {"band_gap_eV": 0.0}, "structure": {"cell": {"a": 9.099, "c": 5.759}, "sites": [["Li", "2a", 0, 0, 0], ["Ce", "8h", 0.2007, 0.3998, 0], ["S", "2b", 0, 0, 0.5], ["S", "8h", 0.0972, 0.7074, 0]], "relaxed_in": "r²SCAN", "starting_structure": "a calculated one from the Alexandria database"}, "ground_state": {"method": "r²SCAN", "program": "dft", "energy_above_hull_meV_per_atom": 19, "band_gap_eV": 0.0, "magnetic_order": "ferromagnetic", "kind_of_order_is_decided_in_this_method": false}, "notes_on_the_results": {"notes": ["Neither spin has a gap at the Fermi level in HSE06.", "The remaining notes are on the crystal's structure and ground state.", "The magnetic order is undecided, since the runs disagree on how the lowest states rank.", "The magnetic order is in doubt, since the runs that ranked the orders may have filled the orbitals differently."]}, "run_times": {"this_property": ["HSE06 single point with band energies, 2 runs (10 atoms, 81 k-points, bands at 7 k-points, spin-polarised): 8.7 to 43 min each on 16 vCPUs.", "PBEsol+U single point, 2 runs (10 atoms, 3×3×3 k-mesh, spin-polarised): 12 to 80 s each on 4 vCPUs (Intel Xeon).", "PBEsol+U search for the lowest filling of the orbitals (10 atoms, 3×3×3 k-mesh, spin-polarised, light settings): 20 s on 4 vCPUs (AMD EPYC).", "Together these used 14 vCPU-hours."]}}